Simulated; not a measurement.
{"formula": "La2Br5", "space_group": "P2_1/m", "property": "phonon spectrum", "method": {"name": "harmonic phonons by finite displacements in r²SCAN+rVV10", "program": "The DFT code for the forces and phonopy 4.13 for the interpolation, with our own scripts for the force constants and sums", "known_error": "In our tests of r²SCAN on magnetic insulators, mostly with a U, the highest optical frequency at Γ, without any longitudinal shift, was typically 1% from the measured one and at worst 35% (17 crystals), and the entropy, which lacks the spins' part, up to 22% too low (4)."}, "notes": ["The force constants are from frozen waves at 8 distinct wavevectors, on a superlattice that is at least 8 Å across.", "The LO–TO splitting is from Born charges and ε∞ found by perturbation theory with PBEsol, on the crystal as relaxed in PBEsol, so the longitudinal modes and the highest frequency are less sure than the rest.", "The optical frequencies at Γ are without the shift of the longitudinal modes.", "On a superlattice under 10 Å across the displacements may be off by 5% or more, since it has few of the long waves on which they rest.", "The sums over the modes are given whether or not the crystal survives to each temperature, and leave out anharmonicity, thermal expansion and the spins' part.", "An instability between the calculated wavevectors could be missed, as could a weak one to a uniform strain.", "The Debye temperature is that of a Debye spectrum with the same mean frequency, and can lie far from the usual one, which rests on the sound waves.", "The dispersion's lines are in the reciprocal axes of the conventional cell, and run from Γ up to the wave that doubles the primitive cell. A point with * is interpolated, which is least sure for the lowest branches, and can make a real mode imaginary. At ζ = 0 the longitudinal modes have their shift for that direction. On a superlattice under 10 Å across, a low mode with * can be off by half or more, as one was in our test of HfVGe.", "Wavevectors q are in the reciprocal axes of the conventional cell.", "The remaining notes are on the crystal's structure and ground state.", "r²SCAN+rVV10 can choose the wrong magnetic order, or give one to a crystal that really has none."], "caution": "The crystal's structure or ground state is in some doubt; see the notes after the results.", "values": {"has_imaginary_modes": false, "highest_frequency_cm-1": 192, "optical_frequencies_at_gamma_cm-1": [32, 41, 50, 50, 57, 64, 64, 65, 72, 79, 85, 92, 94, 100, 102, 108, 108, 109, 111, 113, 117, 118, 120, 130, 134, 136, 137, 138, 140, 141, 144, 147, 147, 152, 153, 162, 168, 174, 177], "highest_longitudinal_frequency_at_gamma_cm-1": 183, "frequencies_at_zone_boundary_cm-1": {"q = (0, 0, 1/2)": [19, 22, 23, 26, 37, 38, 53, 58, 58, 62, 67, 72, 83, 88, 92, 94, 102, 103, 103, 107, 112, 112, 113, 114, 121, 126, 131, 133, 133, 138, 138, 141, 141, 144, 147, 151, 155, 158, 168, 170, 180, 182], "q = (1/2, 0, 1/2)": [24, 29, 31, 40, 46, 50, 50, 57, 58, 66, 69, 70, 79, 89, 90, 91, 92, 103, 110, 111, 111, 113, 113, 114, 118, 122, 127, 131, 132, 134, 137, 137, 141, 141, 143, 147, 149, 161, 166, 177, 178, 192], "q = (1/2, 0, 0)": [33, 34, 37, 41, 44, 45, 51, 52, 56, 57, 66, 69, 84, 89, 92, 92, 99, 103, 105, 109, 111, 112, 113, 114, 120, 120, 125, 126, 131, 134, 138, 141, 141, 143, 144, 149, 156, 160, 164, 174, 182, 189], "q = (1/2, 1/2, 0)": [45, 45, 52, 52, 58, 58, 67, 67, 75, 75, 85, 85, 94, 94, 95, 95, 101, 101, 109, 109, 109, 109, 117, 117, 122, 122, 123, 123, 128, 128, 134, 134, 139, 139, 144, 144, 147, 147, 156, 156, 173, 173], "q = (1/2, 1/2, 1/2)": [46, 46, 52, 52, 57, 57, 67, 67, 79, 79, 81, 81, 93, 93, 97, 97, 98, 98, 108, 108, 116, 116, 118, 118, 120, 120, 123, 123, 126, 126, 134, 134, 140, 140, 144, 144, 148, 148, 156, 156, 173, 173], "q = (0, 1/2, 1/2)": [46, 46, 55, 55, 60, 60, 71, 71, 74, 74, 87, 87, 94, 94, 98, 98, 103, 103, 106, 106, 108, 108, 114, 114, 120, 120, 122, 122, 124, 124, 131, 131, 136, 136, 143, 143, 153, 153, 158, 158, 174, 174], "q = (0, 1/2, 0)": [46, 46, 53, 53, 60, 60, 71, 71, 76, 76, 87, 87, 93, 93, 99, 99, 102, 102, 106, 106, 110, 110, 114, 114, 117, 117, 122, 122, 126, 126, 130, 130, 136, 136, 144, 144, 154, 154, 158, 158, 174, 174]}, "dispersion_cm-1": {"(ζ, 0, 0)": {"ζ = 0": [0, 0, 0, 32, 41, 50, 52, 57, 64, 64, 65, 72, 79, 85, 92, 94, 101, 102, 108, 108, 109, 111, 113, 117, 119, 120, 130, 134, 137, 138, 138, 140, 141, 147, 147, 149, 152, 155, 161, 174, 177, 178], "ζ = 1/4*": [19, 20, 29, 41, 43, 47, 48, 55, 57, 62, 67, 70, 82, 89, 91, 93, 98, 102, 108, 109, 110, 110, 113, 115, 117, 122, 131, 131, 133, 134, 137, 140, 141, 144, 146, 148, 155, 158, 162, 174, 179, 185], "ζ = 1/2": [33, 34, 37, 41, 44, 45, 51, 52, 56, 57, 66, 69, 84, 89, 92, 92, 99, 103, 105, 109, 111, 112, 113, 114, 120, 120, 125, 126, 131, 134, 138, 141, 141, 143, 144, 149, 156, 160, 164, 174, 182, 189]}, "(0, ζ, 0)": {"ζ = 0": [0, 0, 0, 32, 41, 50, 50, 57, 64, 64, 65, 72, 79, 85, 92, 94, 100, 102, 108, 108, 109, 111, 113, 117, 118, 120, 134, 135, 136, 138, 140, 141, 144, 147, 147, 152, 153, 161, 162, 168, 175, 177], "ζ = 1/4*": [33, 39, 45, 49, 50, 58, 60, 64, 67, 71, 76, 82, 87, 88, 94, 97, 98, 99, 103, 107, 108, 112, 115, 117, 122, 122, 129, 130, 133, 135, 135, 137, 139, 144, 147, 149, 150, 157, 158, 164, 170, 172], "ζ = 1/2": [46, 46, 53, 53, 60, 60, 71, 71, 76, 76, 87, 87, 93, 93, 99, 99, 102, 102, 106, 106, 110, 110, 114, 114, 117, 117, 122, 122, 126, 126, 130, 130, 136, 136, 144, 144, 154, 154, 158, 158, 174, 174]}, "(0, 0, ζ)": {"ζ = 0": [0, 0, 0, 32, 41, 50, 51, 57, 64, 65, 65, 72, 79, 85, 92, 94, 102, 102, 108, 108, 109, 111, 113, 117, 118, 120, 130, 134, 137, 138, 139, 140, 141, 145, 147, 152, 152, 161, 162, 174, 177, 179], "ζ = 1/4*": [11, 12, 19, 29, 35, 50, 53, 54, 60, 64, 66, 71, 82, 86, 92, 94, 102, 102, 105, 108, 110, 112, 113, 115, 120, 123, 131, 133, 136, 138, 139, 140, 141, 144, 147, 151, 154, 160, 165, 172, 179, 181], "ζ = 1/2": [19, 22, 23, 26, 37, 38, 53, 58, 58, 62, 67, 72, 83, 88, 92, 94, 102, 103, 103, 107, 112, 112, 113, 114, 121, 126, 131, 133, 133, 138, 138, 141, 141, 144, 147, 151, 155, 158, 168, 170, 180, 182]}}, "density_of_states": {"bin_width_cm-1": 10, "percent_of_modes": [0, 0, 1, 3, 5, 7, 6, 4, 5, 9, 9, 10, 8, 10, 9, 6, 2, 5, 1, 0]}, "mean_frequency_cm-1": 107, "mean_frequency_by_element_cm-1": {"La": 107, "Br": 107}, "debye_temperature_of_the_mean_frequency_K": 206, "widest_gap_cm-1": 0, "zero_point_energy_meV_per_atom": 19.9, "vibrational_free_energy_meV_per_atom": {"50 K": 19, "100 K": 12, "200 K": -16, "298 K": -56, "600 K": -223, "1000 K": -505}, "vibrational_entropy_J_per_K_mol_atoms": {"50 K": 7.3, "100 K": 18.8, "200 K": 34.2, "298 K": 43.8, "600 K": 61.0, "1000 K": 73.7}, "isochoric_heat_capacity_J_per_K_mol_atoms": {"50 K": 12.4, "100 K": 20.2, "200 K": 23.6, "298 K": 24.3, "600 K": 24.8, "1000 K": 24.9}, "isochoric_specific_heat_at_298_K_J_per_g_K": 0.251, "mean_on_site_force_constant_N_per_m": {"La": 111, "Br": 60}, "rms_displacement_along_one_axis_at_298_K_Å": {"La": 0.108, "Br": 0.122}, "rms_displacement_along_one_axis_at_0_K_Å": {"La": 0.039, "Br": 0.048}, "rms_displacement_by_axis_at_298_K_Å": {"La": {"a": 0.117, "b": 0.096, "c": 0.11}, "Br": {"a": 0.12, "b": 0.122, "c": 0.123}}}, "structure": {"cell": {"a": 7.822, "b": 4.267, "c": 13.434, "beta": 91.58}, "sites": [["La", "2e", 0.0703, 0.25, 0.3373], ["La", "2e", 0.5731, 0.25, 0.8404], ["Br", "2e", 0.1518, 0.25, 0.5685], ["Br", "2e", 0.3073, 0.25, 0.0104], ["Br", "2e", 0.6526, 0.25, 0.6194], ["Br", "2e", 0.6747, 0.25, 0.2308], ["Br", "2e", 0.9573, 0.25, 0.825]], "relaxed_in": "r²SCAN+rVV10", "starting_structure": "a measured one from the Crystallography Open Database"}, "ground_state": {"method": "r²SCAN+rVV10", "program": "dft", "energy_above_hull_meV_per_atom": 0, "magnetic_order": "antiferromagnetic", "kind_of_order_is_decided_in_this_method": false}, "notes_on_the_results": {"notes": ["The zone's boundary is listed only where a wave doubles the cell. The softest mode there has 58% of its kinetic energy on Br and 42% on La, and moves the atoms mostly along a.", "The spectrum has no gap wider than 6 cm⁻¹.", "The forces are those of its calculated antiferromagnetic order at 0 K.", "The remaining notes are on the crystal's structure and ground state.", "The magnetic order is undecided, since the lowest states are too close to rank with confidence.", "The gap depends on the order: in r²SCAN+rVV10 and on the same k-points, another state, with a net moment of 1.0 μB per formula unit, has a gap that is 0.21 eV narrower.", "Where a spin is spread over several atoms, as here, the gap in r²SCAN+rVV10 was typically about half of HSE06's in our tests."]}, "run_times": {"this_property": ["r²SCAN+rVV10 single point, 120 runs (spin-polarised): from 41 s (28 atoms, 64 k-points) to 5.1 min (56 atoms, 32 k-points) on 16 vCPUs, summing to 4.1 h.", "PBEsol single point, 3 runs (28 atoms, spin-polarised): from 11 s (18 k-points) to 33 s (96 k-points) on 16 vCPUs (AMD EPYC), summing to 62 s.", "PBEsol relaxation (28 atoms, 32 k-points, spin-polarised, 5 steps): 27 s on 16 vCPUs (AMD EPYC).", "PBEsol single point with band energies, 2 runs (28 atoms, 48 k-points, spin-polarised): 39 s (bands at 20 k-points) and 68 s (bands at 64 k-points) on 16 vCPUs (AMD EPYC).", "PBEsol DFPT permittivity and Born charges with their ground state (28 atoms, 48 k-points, 192-point k-mesh for the field's response in a reduced basis, spin-polarised): 11 min on 32 vCPUs (AMD EPYC).", "phonopy, phonon spectrum and thermal properties from given force constants (14 atoms): 4 s on 4 vCPUs (AMD EPYC).", "phonopy, phonon density of states from given force constants (14 atoms): 2 s on 4 vCPUs (AMD EPYC).", "phonopy, phonon dispersion from given force constants (14 atoms): 2 s on 4 vCPUs (AMD EPYC).", "Together these used 72 vCPU-hours."]}}